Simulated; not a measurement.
{"formula": "ZnSnF6", "space_group": "R-3", "property": "point defect", "of": {"defect": "Zn vacancy"}, "method": {"name": "HSE06 supercell at one k-point, with the atoms held where r²SCAN left them after a search in PBEsol, and corrected for its size", "program": "VASP 6.6.1, with our DFT code for the band gap and the permittivities, and pydefect 0.10.1 for the correction", "known_error": "This sort of defect wasn't checked systematically, but donors' levels deeper than 0.1 eV were 0.3 eV from measured ones on average, and anion vacancies' 0.5 eV; it binds localised holes less deeply than our study in r²SCAN, by up to 2 eV in the widest gaps."}, "notes": ["Charges from +2 to −2 were calculated, in a supercell of 64 atoms whose images lie 10.3 Å apart. There, at one mean-value k-point, away from Γ, VASP relaxed 30 defect structures with PBEsol, and then, with r²SCAN, the best at each charge that the defect held. A relaxation stops, often at its first step in the second functional, once it is predicted to gain under 4 meV more in the first or 8 meV in the second, and that gain is counted. One that runs out of steps may have up to 50 meV left. The size correction (after Kumagai and Oba) uses a static permittivity of 5.7 to 6.4 by axis.", "VASP then ran HSE06 on three of the defect's structures and on the perfect cell, with the atoms held. Those are the states that were stable in r²SCAN or might become so, and the hybrid hasn't tested any other charge. The valence-band top is the perfect cell's highest level, moved by r²SCAN's step from its k-point to the true top, and the gap of 6.4 eV is HSE06's by our DFT code. These values leave out spin–orbit coupling, which hardly changes the ground state's gap.", "Only the nearest neighbours are listed, so longer bonds may be left out.", "The remaining notes are on the crystal's structure and ground state.", "The gap of a halide in r²SCAN is typically 25 to 35% too narrow, by our tests."], "caution": "Some of these results are doubtful; see the notes after them.", "values": {"host_band_gap_eV": 6.36, "stable_charges": [0, -2], "transition_levels": [{"charges": "0/-2", "above_valence_band_eV": 1.73, "below_conduction_band_eV": 4.63}]}, "structure": {"cell": {"a": 5.137, "c": 13.936}, "sites": [["Zn", "3a", 0, 0, 0], ["Sn", "3b", 0, 0, 0.5], ["F", "18f", 0.0037, 0.373, 0.2488]], "relaxed_in": "r²SCAN", "starting_structure": "a calculated one from the Materials Project"}, "ground_state": {"method": "r²SCAN", "program": "our DFT code", "energy_above_hull_meV_per_atom": 0, "magnetic_order": "none"}, "notes_on_the_results": {"notes": ["As the Fermi level rises through the gap, the defect's charge goes from 0 to −2. (0/−2) lies 1.73 eV above the valence-band top and 4.63 eV below the conduction-band bottom. It takes more than one electron at once (negative U), and there the charge −1 lies 0.15 eV higher. No positive state was found to be stable in the gap.", "Counting from the valence-band top, the study from r²SCAN's energies, in the same gap, has (0/−1) unsettled at 0.31 eV; (−1/−2) at 2.97 eV. That study's energy at a charge of −1 isn't plain r²SCAN's, whose self-interaction tends to spread a carrier. The trapped hole's energy is taken from its orbital, as calculated in the same structure without that carrier.", "At a charge of −2, its 6 nearest F (at first 2.02 Å away) move about 0.15 Å outwards. At a charge of 0, one F atom nearby moves 1.0 Å towards the site, and then has 1 F at 1.42 Å, while one other F atom moves 0.5 Å towards the site.", "At a charge of 0, HSE06 leaves a force of 1.4 eV/Å, net of any in the perfect cell, on an atom, so that state might gain up to some tenths of an eV by relaxing. With self-interaction taken out, the study in r²SCAN traps a hole 2.97 eV from the valence-band top, at a charge of −1. Methods can differ by half an eV or more on such a carrier, even on one structure.", "At a charge of +2 at least one starting structure didn't settle, or rearranged the whole cell, and is left out. At a charge of 0 or above, the vacancy's holes can bond the anions around it in many ways. So further starting structures brought those anions together, or moved one towards the empty site. The most promising new structures, if any, were also relaxed in r²SCAN, and count where it finds them clearly lower. A still lower one isn't ruled out.", "HSE06 often makes so wide a gap too narrow, by a few tenths of an eV or, in the widest, by over 2 eV, so levels may lie further from one edge or both than is given, and one just inside the true gap may be missed."]}, "run_times": {"this_property": ["Our DFT code, r²SCAN single point (8 atoms, 98 k-points): 6 s on 4 vCPUs (AMD EPYC).", "Our DFT code, HSE06 single point (8 atoms, 4×4×4 k-mesh): 11 s on 16 vCPUs (AMD EPYC).", "Our DFT code, r²SCAN single point with band energies (8 atoms, 6×6×6 k-mesh, bands at 4 k-points): 7 s on 4 vCPUs (AMD EPYC).", "Our DFT code, r²SCAN DFPT Γ-point phonons, permittivity and Born charges with their ground state (8 atoms, 98 k-points, further k-points of its own for the field's response): 11 s on 16 vCPUs (AMD EPYC).", "pydefect, finite-size charge corrections, 37 runs: 2 to 4 s each on 4 vCPUs, summing to 97 s.", "Its runs, timed or not, include those on the perfect crystal, and the semilocal search for the defect's structures."]}}